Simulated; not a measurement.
{"formula": "NaSbO3", "space_group": "R-3", "property": "orbital make-up of the electronic states", "method": {"name": "r²SCAN, with Löwdin's projections of the states", "program": "our DFT code", "known_error": "In our tests on 61 crystals, our DFT code and VASP agreed within 0.05 eV on a centre and 1 point on a share nine times in ten, but another choice of orbitals often changes a share by 10 to 60% of itself, and typically moves a centre by 0.1 eV, or by 0.3 for an early metal's d and 0.7 for a metal's p."}, "notes": ["Our DFT code projects the states on free atoms' orbitals, made orthogonal by Löwdin's method, and our own script averages over energy, so counts and shares are approximate.", "A shell's centre is the mean energy of the middle 80% of its filled states, over all its element's atoms, and its marks are the means around their 10% and 90% points. Its count includes its share of the bonds, so a formally empty shell has one too.", "What a shell has below the lowest energy that is counted, as in the 2s bands of N, O and F, is left out, so its count can be short.", "Energies are from the valence-band top, and states are counted down to −12 eV, or −17 for Sb 5s. A shell may have gaps between its marks, so its centre is a mean and needn't be a level. Weight in a distant band can pull a mark far out, and the centre too.", "The shares of the highest filled and the lowest empty state are means over any states that are degenerate with them. Those within 0.3 eV can differ, since a flatter band nearby can outweigh that state.", "These states are calculated without spin–orbit coupling, which would split Sb 5p.", "The remaining notes are on the crystal's structure and ground state.", "The gap in r²SCAN is typically 20 to 30% too narrow, by our tests."], "caution": "Some of these results are doubtful; see the notes after them.", "structure": {"cell": {"a": 5.313, "c": 15.901}, "sites": [["Na", "6c", 0, 0, 0.1396], ["Sb", "6c", 0, 0, 0.3393], ["O", "18f", 0.0102, 0.3881, 0.9295]], "relaxed_in": "r²SCAN", "starting_structure": "a measured one from the Crystallography Open Database"}, "values": {"filled_shells": {"Sb 5s": {"electrons_per_atom": 0.7, "centre_eV": -7.13, "lower_mark_eV": -8.4, "upper_mark_eV": -5.8}, "Sb 5p": {"electrons_per_atom": 1.1, "centre_eV": -3.7, "lower_mark_eV": -4.7, "upper_mark_eV": -2.2}, "O 2p": {"electrons_per_atom": 5.1, "centre_eV": -1.57, "lower_mark_eV": -4.8, "upper_mark_eV": -0.1}}, "shares_within_0.3_eV_of_the_valence_band_top_percent": {"O 2p": 98, "the rest": 2}, "shares_within_0.3_eV_of_the_conduction_band_bottom_percent": {"Sb 5s": 26, "O 2p": 24, "the rest": 49}, "shares_of_the_highest_filled_state_percent": {"O 2p": 98, "the rest": 2}, "shares_of_the_lowest_empty_state_percent": {"Sb 5s": 25, "O 2p": 21, "the rest": 54}}, "ground_state": {"method": "r²SCAN", "program": "our DFT code", "energy_above_hull_meV_per_atom": 0, "magnetic_order": "none"}, "notes_on_the_results": {"notes": ["The rest of the states lies in shells that aren't named, such as most elements' outer s, or in no orbital, as between the atoms. At the conduction-band bottom it is so large that the named shells are a poor description. Most metals' empty p shells aren't projected on, so their neighbours' counts and shares take in part of that weight.", "The remaining notes are on the crystal's structure and ground state.", "Learned potentials relaxed some other structures of this formula and put them higher, and DFT didn't calculate them, so one may still be lower."]}, "run_times": {"this_property": ["Our DFT code, r²SCAN single point with density of states (10 atoms, 6×6×6 k-mesh, 13×13×13 k-mesh for the density of states): 12 s on 16 vCPUs (AMD EPYC)."]}}